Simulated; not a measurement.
{"formula": "Li6NI2F", "space_group": "Pmmn", "property": "refractive index and optical absorption", "method": {"name": "r²SCAN by independent particles, moved to HSE06's gap, without excitons, local fields, phonons or spin–orbit coupling", "program": "dft", "known_error": "In our tests on 54 crystals with direct gaps over 1.2 eV, it missed the refractive index measured below the gap by 3% on average, while Abbe numbers were about a quarter too high, and absorption near the edge was often only half the measured."}, "notes": ["If p, d or f levels of I form a band edge, spin–orbit coupling mixes them, which can shrink the spread between polarisations.", "The onsets share the error of HSE06's gap. In our tests on 150 semiconductors to which it gave 1 to 4 eV, HSE06 missed the measured gap by 0.3 eV on average, and was up to about 1 eV too narrow in ionic ones.", "The remaining notes are on the crystal's structure and ground state.", "The gap in r²SCAN is typically 20 to 30% too narrow, by our tests."], "values": {"refractive_index_at_long_wavelengths": 1.97, "electronic_permittivity": 3.88, "refractive_index_at_589_nm": 2.06, "refractive_index_at_589_nm_by_polarisation": {"along a": 2.06, "along b": 2.03, "along c": 2.08}, "birefringence_at_long_wavelengths": 0.038, "birefringence_at_589_nm": 0.053, "abbe_number": 14, "onset_of_direct_absorption_at_1_per_μm_eV": 3.33, "onset_above_band_gap_eV": 0.15, "onset_of_direct_absorption_at_10_per_μm_eV": 4.05, "direct_absorption_at_589_nm_per_μm": 0, "efficiency_of_an_ideal_solar_cell_0.5_μm_thick_by_direct_absorption_percent": 1.9}, "structure": {"origin_choice": 2, "cell": {"a": 6.295, "b": 7.944, "c": 7.024}, "sites": [["Li", "4e", 0.25, 0.4985, 0.1943], ["Li", "4f", 0.0274, 0.25, 0.9938], ["Li", "4f", 0.0432, 0.25, 0.3784], ["N", "2a", 0.25, 0.25, 0.1826], ["I", "4e", 0.25, 0.0111, 0.693], ["F", "2b", 0.25, 0.75, 0.1262]], "relaxed_in": "r²SCAN", "starting_structure": "a calculated one from the Alexandria database"}, "ground_state": {"method": "r²SCAN", "program": "dft", "energy_above_hull_meV_per_atom": 78, "magnetic_order": "none"}, "notes_on_the_results": {"notes": ["Every transition is moved up by 0.57 eV, which makes the least direct gap 3.30 eV, as in HSE06. The band gap in HSE06 is 3.18 eV, and without phonons nothing is absorbed between the two.", "The transition across r²SCAN's least direct gap, at Γ, is allowed: its Kane energy 2|p|²/m is 2.06 eV, as a mean over polarisations (2.7 along a, 0.00 along b and 3.5 along c). That is summed over the 2 transitions within about 0.03 eV of the lowest.", "Some polarisation reaches 1 per μm at 3.30 eV, and at 3.50 eV all of them do, a spread of 0.20 eV. By axis, it is first reached at 3.33 eV along a, 3.50 eV along b and 3.30 eV along c.", "Up to 10 eV, the mean ε₂, smoothed by 0.1 eV, has peaks of 4.2 at 4.4 eV, 5.6 at 7.8 eV and 5.7 at 8.7 eV.", "Sunlight (AM1.5G) offers 1.1 mA/cm² above the band gap of 3.18 eV, of which a film 500 nm thick on a mirror, with no reflection at its front, absorbs 0.7 by direct transitions. With only the radiative loss of a perfect absorber with that gap, a film's efficiency would be 1.9%."]}, "run_times": {"this_property": ["HSE06 single point with band energies (20 atoms, 36 k-points, bands at 8 k-points): 43 s on 16 vCPUs (Intel Xeon).", "r²SCAN single point with independent-particle optics (20 atoms, 48 k-points, 24-point k-mesh for the optics, 135 bands, k·p interpolation between the k-points): 96 s on 4 vCPUs (Intel Xeon).", "r²SCAN single point with independent-particle optics (20 atoms, 48 k-points, 1 k-point for the optics, 35 empty bands): 22 s on 4 vCPUs (Intel Xeon).", "Together these used 19 vCPU-minutes."]}}